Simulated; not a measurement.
{"formula": "HfSnCl6", "space_group": "P-31c", "property": "relaxed structure and formation energy", "method": {"name": "r²SCAN+rVV10", "program": "dft", "known_error": "On layered crystals in our tests, it missed measured formation enthalpies by 0.08 eV per atom and volumes by 1.9% on average. Its competing phases and elements may have used any of our builds. Put on one zero, their energies agreed within 0.13 meV per atom in nine of ten, but about one magnetic run in fifty ended in another state."}, "notes": ["A learned potential took the relaxation's first steps, and DFT finished it. No distortion of lower symmetry was looked for, except any that an order of spins or orbitals brings, so the crystal may be unstable against one.", "The values with spin–orbit coupling rest on a further run, with no atom moved. All the others leave it out.", "The hull is built from a list of measured and predicted phases of these elements, in the same method. Most of those were relaxed by a learned potential and then loosely by DFT, which in a few left the potential's cell as it was.", "In our tests the cohesive energies of 22 transition metals missed by 0.4 eV per atom on average, and a compound carries its elements' errors in proportion.", "Through its 6 Cl, Hf shares edges with 3 Sn. Through its 6 Cl, Sn shares edges with 3 Hf.", "The formation energy is relative to hcp Hf, grey Sn and Cl₂ molecules.", "Our list of phases has no other structure of this formula, so none was compared.", "The gap of a halide in r²SCAN+rVV10 is typically 25 to 35% too narrow, by our tests."], "values": {"formation_energy_eV_per_atom": -1.805, "energy_above_hull_meV_per_atom": 7, "cohesive_energy_eV_per_atom": 4.06, "band_gap_eV": 3.45, "gap_is_direct": false, "least_direct_gap_eV": 3.49, "density_g_per_cm3": 3.63, "volume_Å3_per_atom": 29.15, "magnetic_order": "none", "formation_energy_with_spin_orbit_eV_per_atom": -1.8, "band_gap_with_spin_orbit_eV": 3.35, "least_direct_gap_with_spin_orbit_eV": 3.39, "dimensions_of_bonding": 2, "is_polar": false, "nearest_neighbours_Å": {"Hf–Cl": 2.46, "Sn–Cl": 2.81}, "neighbours": {"Hf": "6 Cl at 2.46 Å [HfCl₆ octahedron]", "Sn": "6 Cl at 2.81 Å [SnCl₆ octahedron, angles 76 to 97°]", "Cl": "1 Hf at 2.46 Å and 1 Sn at 2.81 Å (Hf–Cl–Sn 97°)"}, "shortest_distances_of_other_pairs_Å": {"Hf–Sn": 3.96}, "lowest_mixture_of_other_formulas": [{"formula": "HfCl4", "space_group": "P2/c", "share_of_atoms": 0.625, "formation_energy_eV_per_atom": -2.168, "structure_is_from": "the Materials Project"}, {"formula": "SnCl2", "space_group": "Pnma", "share_of_atoms": 0.375, "formation_energy_eV_per_atom": -1.218, "structure_is_from": "the Materials Project"}], "energy_above_that_mixture_meV_per_atom": 7}, "structure": {"cell": {"a": 6.861, "c": 11.44}, "sites": [["Hf", "2c", "1/3", "2/3", 0.25], ["Sn", "2a", 0, 0, 0.25], ["Cl", "12i", 0.0416, 0.3728, 0.1261]], "relaxed_in": "r²SCAN+rVV10", "before_relaxation": {"source": "a calculated one from the Open Quantum Materials Database", "space_group": "P-31c", "cell": {"a": 6.902, "c": 11.848}, "sites": [["Hf", "2c", "1/3", "2/3", 0.25], ["Sn", "2a", 0, 0, 0.25], ["Cl", "12i", 0.0432, 0.3736, 0.1297]]}}, "notes_on_the_results": {"notes": ["The strongest bonds, judged by their lengths, form layers, and the shortest contact between those is Cl–Cl at 3.56 Å.", "The relaxed crystal is itself among the listed phases, one from OQMD.", "No moments survive from a start with parallel spins.", "The band gap is indirect, from a point near k = (0.67, −0.33, 0.37) to a point near k = (0.17, 0.17, 0.42). The least direct gap lies at a point near k = (0.18, 0.18, 0.38). Here k is in the reciprocal axes of the conventional cell."]}, "run_times": {"relaxation_and_ground_state": ["The learned potential PET-MAD, first guess at the structure, which DFT may not use (16 atoms): 13 s on 4 vCPUs (Intel Xeon).", "r²SCAN+rVV10 single point, 2 runs (16 atoms): 15 s (18 k-points) and 27 s (32 k-points, spin-polarised) on 4 vCPUs (Intel Xeon).", "r²SCAN+rVV10 relaxation, 2 runs (16 atoms): 14 s (32 k-points, 7 steps) and 15 s (144 k-points, 2 steps) on 16 vCPUs (Intel Xeon).", "r²SCAN+rVV10 single point with band energies, 2 runs (16 atoms, 32 k-points): 8 s (bands at 26 k-points) and 15 s (bands at 48 k-points) on 16 vCPUs (Intel Xeon).", "r²SCAN+rVV10 single point with band energies (16 atoms, 32 k-points, bands at 12 k-points): 26 s on 4 vCPUs (Intel Xeon).", "r²SCAN+rVV10+SOC single point with band energies (16 atoms, 18 k-points, bands at 12 k-points): 28 s on 16 vCPUs (Intel Xeon).", "Together these used 27 vCPU-minutes."]}}